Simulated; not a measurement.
{"formula": "Ru2Rh4Pt3", "space_group": "C2/m", "property": "electric field gradients and quadrupole couplings", "method": {"name": "r²SCAN", "program": "dft", "known_error": "These runs use's own PAW data, which differ from the ground state's."}, "notes": ["The gradients are for atoms at rest. Vzz is the tensor's principal value of largest size. A coupling is the size of eQVzz/h, for the isotope's tabulated quadrupole moment Q (Stone, IAEA, INDC(NDS)-0833, 2021). A site's number counts its element's sites in the structure's order.", "Spin–orbit coupling is left out, which can move the gradients at and beside Pt. In our tests it moved some heavy elements' by next to nothing, and Bi's in Bi₂Se₃ by over half."], "caution": "Some of these results are doubtful; see the notes after them.", "values": {"sites": {"Ru": {"Vzz_1e21_V_per_m2": 1.22, "asymmetry": 0.51, "isotope": "101Ru", "quadrupole_coupling_size_MHz": 13.6, "highest_NQR_line_MHz": 3.9}, "Rh1": {"Vzz_1e21_V_per_m2": -1.26, "asymmetry": 0.23}, "Rh2": {"Vzz_1e21_V_per_m2": 1.11, "asymmetry": 0.09}, "Pt1": {"Vzz_1e21_V_per_m2": -3.22, "asymmetry": 0.44, "Vzz_axis": "along c"}, "Pt2": {"Vzz_1e21_V_per_m2": -1.78, "asymmetry": 0.39, "Vzz_axis": "along its bonds to Pt and Rh"}}}, "structure": {"cell": {"a": 11.558, "b": 3.823, "c": 6.096, "beta": 108.51}, "sites": [["Ru", "4i", 0.3264, 0, 0.0005], ["Rh", "4i", 0.2199, 0, 0.3252], ["Rh", "4i", 0.4434, 0, 0.6747], ["Pt", "2a", 0, 0, 0], ["Pt", "4i", 0.1133, 0, 0.6675]], "relaxed_in": "r²SCAN", "starting_structure": "a calculated one from the Alexandria database"}, "ground_state": {"method": "r²SCAN", "program": "dft", "energy_above_hull_meV_per_atom": 14, "magnetic_order": "none"}, "notes_on_the_results": {"notes": ["By Löwdin's projections in the DFT code, Pt1's d orbitals hold 8.85 electrons, and dxy + dx²−y² − (dxz + dyz)/2 − dz² is −0.01, with z along the axis of Vzz; Pt2's d orbitals hold 8.83 electrons, and dxy + dx²−y² − (dxz + dyz)/2 − dz² is −0.03, with z along the axis of Vzz. These counts move charge from anions to cations, so they compare only between sites with like neighbours, and to about 0.03 electron. A positive imbalance makes Vzz more positive, but uneven p orbitals, which aren't counted, often outweigh it.", "The gradient at Pt1 and Pt2 is what is left of large parts that cancel.", "At Ru, Rh1 and Rh2, a coarser mesh of k-points may change the gradient by up to a quarter, or by 0.04 × 10²¹ V/m² where it is small.", "We haven't compared a gradient at Pt1 and Pt2 with measurement, so the known error doesn't cover it."]}, "run_times": {"this_property": ["r²SCAN single point with electric field gradients (9 atoms, 3,402 k-points): 55 s on 16 vCPUs (Intel Xeon).", "r²SCAN single point with electric field gradients on a coarser k-mesh as a check (9 atoms, 1,617 k-points): 59 s on 4 vCPUs (Intel Xeon).", "r²SCAN single point (9 atoms, 784 k-points): 22 s on 16 vCPUs (AMD EPYC).", "Together these used 24 vCPU-minutes."]}}